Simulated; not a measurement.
{"formula": "CaRhTeO6", "space_group": "P312", "property": "magnetic ground state among collinear orders", "method": {"name": "r²SCAN", "program": "dft", "known_error": "On insulators without a U in our tests, it told rightly whether a magnet has a net moment or is an antiferromagnet in 124 of 135, missed measured ordered moments by 0.4 μB on average, and gave an order to 9 of 22 that really have none. Its competing phases and elements may have used one too. Put on one zero, their energies agreed within 0.13 meV per atom in nine of ten, but about one magnetic run in fifty ended in another state."}, "notes": ["The moments are spins alone, and a site's is that within a sphere whose radius is about 0.4 of its atom's shortest bond. That holds only a third to three quarters of a 4d or 5d ion's spin.", "The values with spin–orbit coupling rest on a further run, with no atom moved and the spins started along c. All the others leave it out.", "The magnetic orders were compared without spin–orbit coupling, which is strong on Rh, and can change which is lowest."], "caution": "Some of these results are doubtful; see the notes after them.", "structure": {"cell": {"a": 5.178, "c": 5.021}, "sites": [["Ca", "1a", 0, 0, 0], ["Rh", "1d", "1/3", "2/3", 0.5], ["Te", "1f", "2/3", "1/3", 0.5], ["O", "6l", 0.3694, 0.0073, 0.7133]], "relaxed_in": "r²SCAN", "starting_structure": "a calculated one, made by putting other elements into a structure from the Materials Project or the Crystallography Open Database and relaxing it with the learned potential PET-OMat"}, "values": {"magnetic_order": "ferromagnetic", "kind_of_order_is_decided_in_this_method": false, "net_moment_μB_per_formula_unit": 1.0, "magnetisation_T": 0.1, "site_moments_μB": {"Rh": 0.5, "O": [0.14, 0.03, 0.0]}, "with_spin_orbit": {"sizes_of_spin_moments_μB": {"Rh": 0.5}, "net_spin_moment_μB_per_formula_unit": 0.99}, "without_it_on_the_same_k_points": {"sizes_of_spin_moments_μB": {"Rh": 0.5}, "net_spin_moment_μB_per_formula_unit": 1.0}, "list_of_orders_from_another_structure_or_filling": [{"order": "parallel spins", "energy_meV_per_magnetic_atom": 0}, {"order": "spins opposed in all of the Rh–Rh pairs at 5.02 Å and none at 5.16 Å", "energy_meV_per_magnetic_atom": 0.1}, {"order": "spins opposed in none of the Rh–Rh pairs at 5.02 Å and half at 5.16 Å", "energy_meV_per_magnetic_atom": 3.8}, {"order": "spins opposed in all of the Rh–Rh pairs at 5.02 Å and all at 5.16 Å", "energy_meV_per_magnetic_atom": 8.3}]}, "ground_state": {"method": "r²SCAN", "program": "dft", "energy_above_hull_meV_per_atom": 15}, "notes_on_the_results": {"notes": ["By their coarse meshes of k-points, the list's energies can be several meV off.", "The runs in the list of orders had another structure, spin state or filling of the orbitals than the ground state, so their energies don't measure the coupling of its spins.", "The magnetic order is undecided, since the lowest states are too close to rank with confidence. One of them has opposed spins and no net moment, and the values are for another.", "This is the lowest state found from 14 collinear starts. The list's distances and energies, per Rh, are from rougher runs with fewer k-points, on one structure close to the final one. With the two compared states relaxed and with the full k-points, the best other state lies 0.1 meV per Rh higher. In the rougher runs, an opposed order at +3.8 meV per Rh has a gap in r²SCAN that is 0.13 eV wider than parallel spins'. The list leaves out further states, from +8.5 up.", "Parallel spins gain 60 meV per Rh on leaving the crystal's symmetry, under which the electrons share a degenerate level's orbitals equally. That comes from filling some of those orbitals rather than others, together with the distortion, and mostly from the filling if the atoms hardly move.", "A distortion to a lower symmetry strains the crystal by up to 1.2% and shifts atoms by up to 0.05 Å, which is averaged out in the structure that is given. Before that averaging, Rh has 6 O (2 at 1.94 and 4 at 2.02 Å).", "Without a U, the gap in r²SCAN of a compound with moments on an open d shell can be several times too narrow."]}}